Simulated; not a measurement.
{"formula": "Ba3NiOs2O9", "space_group": "P-3m1", "property": "refractive index and optical absorption", "method": {"name": "r²SCAN+U by independent particles, moved to HSE06's gap, without excitons, local fields, phonons or spin–orbit coupling", "program": "dft", "known_error": "We have no test on magnets, and in our tests on 54 other crystals with direct gaps over 1.2 eV, it missed the refractive index measured below the gap by 3% on average."}, "notes": ["Spin–orbit coupling, which is left out, may change the gap and this spectrum.", "The onsets share the error of HSE06's gap. In our tests on 44 magnetic insulators of 3d metals, HSE06 missed the measured gap, mostly an edge of absorption, by 0.7 eV on average, and was usually too wide.", "The remaining notes are on the crystal's structure and ground state.", "With spin–orbit coupling a gap in r²SCAN+U is usually too narrow, so it needn't be nearer the real one than the gap without.", "The magnetic orders were compared without spin–orbit coupling, which is strong on Os, and can change which is lowest.", "r²SCAN+U can choose the wrong magnetic order, or give one to a crystal that really has none."], "caution": "Some of these results are doubtful; see the notes after them.", "values": {"refractive_index_at_long_wavelengths": 2.5, "electronic_permittivity": 6.26, "refractive_index_at_589_nm": 2.82, "refractive_index_at_589_nm_by_polarisation": {"across c": 2.84, "along c": 2.8}, "birefringence_at_long_wavelengths": 0.005, "birefringence_at_589_nm": 0.034, "abbe_number": null, "onset_of_direct_absorption_at_1_per_μm_eV": 2.5, "onset_above_band_gap_eV": 0.12, "onset_of_direct_absorption_at_10_per_μm_eV": 2.57, "direct_absorption_at_589_nm_per_μm": 0, "efficiency_of_an_ideal_solar_cell_0.5_μm_thick_by_direct_absorption_percent": 12.0}, "structure": {"cell": {"a": 5.695, "c": 6.987}, "sites": [["Ba", "1a", 0, 0, 0], ["Ba", "2d", "1/3", "2/3", 0.3419], ["Ni", "1b", 0, 0, 0.5], ["Os", "2d", "1/3", "2/3", 0.8336], ["O", "3e", 0.5, 0, 0], ["O", "6i", 0.1726, 0.8274, 0.6758]], "relaxed_in": "r²SCAN+U (U = 2.4 eV on Ni)", "starting_structure": "a calculated one, made by putting other elements into a structure from the Materials Project or the Crystallography Open Database and relaxing it with the learned potential PET-OMat"}, "ground_state": {"method": "r²SCAN+U", "program": "dft", "energy_above_hull_meV_per_atom": 0, "magnetic_order": "antiferromagnetic"}, "notes_on_the_results": {"notes": ["Every transition is moved up by 1.23 eV, which makes the least direct gap 2.39 eV, as in HSE06. That is also its band gap.", "The transition across r²SCAN+U's least direct gap is forbidden or nearly so: its Kane energy 2|p|²/m is under 0.01 eV. The first transition at that point whose mean Kane energy is 1 eV or more lies 2.53 eV higher.", "The polarisations' onsets lie close together: their spread, from where one reaches 1 per μm to where all do, is 0.05 eV.", "Up to 9 eV, the mean ε₂, smoothed by 0.1 eV, has peaks of 9.4 at 3.1 eV, 4.0 at 4.4 eV and 6.2 at 5.0 eV.", "The mean index rises by 0.8290 from 656 to 486 nm, for an Abbe number of 2.2, which doesn't count, since the crystal absorbs at or near those wavelengths.", "Sunlight (AM1.5G) offers 7.7 mA/cm² above the band gap of 2.39 eV, of which a film 500 nm thick on a mirror, with no reflection at its front, absorbs 6.2. With only the radiative loss of a perfect absorber with that gap, a film's efficiency would be 12.0%. That is as uncertain as the absorption near the edge.", "The shift exceeds the gap that it corrects, so the strength of the absorption near the edge is uncertain. Where that absorption is strong, the index is uncertain too, even at long wavelengths. In a magnet one shift for all transitions is crude, and those within an ion's own shell, which colour many such crystals, are missing. If p, d or f levels of Os form a band edge, spin–orbit coupling mixes them, which can brighten a weak or forbidden transition, though not one that parity forbids.", "HSE06 can hold up moments and open a false gap in a compound of a 4d or 5d metal that is really a metal, as many ruthenates and molybdates are.", "The remaining notes are on the crystal's structure and ground state.", "The ground state's band edges weren't searched for again with spin–orbit coupling, so its gap with that may be too wide.", "The crystal has moments on Os, which has no U, and in our tests on such compounds the gap in r²SCAN+U was typically a third of HSE06's."]}, "run_times": {"this_property": ["HSE06 single point with band energies (30 atoms, 36 k-points, bands at 3 k-points, spin-polarised): 2.8 min on 16 vCPUs (Intel Xeon).", "r²SCAN+U single point with independent-particle optics (30 atoms, 144 k-points, 280 bands, k·p interpolation between the k-points, spin-polarised): 93 s on 16 vCPUs (Intel Xeon).", "r²SCAN+U single point with independent-particle optics (30 atoms, 144 k-points, 1 k-point for the optics, 98 empty bands, spin-polarised): 82 s on 16 vCPUs (Intel Xeon).", "Together these used 91 vCPU-minutes."]}}